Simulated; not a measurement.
{"formula": "C14H24Si2", "space_group": "C2/m", "property": "electric field gradients and quadrupole couplings", "method": {"name": "r²SCAN+rVV10", "program": "dft", "known_error": "In our tests on 74 crystals, 83 quadrupole couplings of various elements lay typically 10% from the measured ones, and within 25% four times in five, though small ones can be far off."}, "notes": ["The gradients are for atoms at rest. Vzz is the tensor's principal value of largest size. A coupling is the size of eQVzz/h, for the isotope's tabulated quadrupole moment Q (Stone, IAEA, INDC(NDS)-0833, 2021). A site's number counts its element's sites in the structure's order.", "Our tests had no ²H. Where water or a CH₃, NH₃ or NH₄ group turns, a measured coupling is an average, and can be far smaller.", "The remaining notes are on the crystal's structure and ground state.", "In a crystal of molecules, the gap in r²SCAN+rVV10 was typically 35 to 45% narrower than by G₀W₀ in our tests."], "structure": {"cell": {"a": 13.772, "b": 10.44, "c": 5.53, "beta": 107.4}, "sites": [["Si", "4i", 0.1559, 0, 0.8725], ["C", "4g", 0, 0.3665, 0], ["C", "4i", 0.0377, 0, 0.9635], ["C", "4i", 0.2624, 0, 0.1739], ["C", "8j", 0.0449, 0.4333, 0.2234], ["C", "8j", 0.1582, 0.1482, 0.6852], ["H", "4g", 0, 0.2625, 0], ["H", "4i", 0.3361, 0, 0.1375], ["H", "8j", 0.0792, 0.3817, 0.3982], ["H", "8j", 0.1027, 0.1429, 0.4969], ["H", "8j", 0.1415, 0.2325, 0.7829], ["H", "8j", 0.2338, 0.1609, 0.6622], ["H", "8j", 0.2419, 0.4155, 0.7135]], "relaxed_in": "r²SCAN+rVV10", "starting_structure": "a measured one from the Crystallography Open Database"}, "values": {"sites": {"Si": {"Vzz_1e21_V_per_m2": 3.36, "asymmetry": 0.06}, "C1": {"Vzz_1e21_V_per_m2": 3.11, "asymmetry": 0.07}, "C2": {"Vzz_1e21_V_per_m2": -4.28, "asymmetry": 0.01}, "C3": {"Vzz_1e21_V_per_m2": -0.96, "asymmetry": 0.1}, "C4": {"Vzz_1e21_V_per_m2": 3.07, "asymmetry": 0.11}, "C5": {"Vzz_1e21_V_per_m2": -0.95, "asymmetry": 0.16}, "H1": {"Vzz_1e21_V_per_m2": 2.8, "asymmetry": 0.05, "Vzz_axis": "along b (towards a neighbouring C)", "isotope": "2H", "quadrupole_coupling_size_MHz": 0.193, "highest_NQR_line_MHz": 0.148}, "H2": {"Vzz_1e21_V_per_m2": 2.82, "asymmetry": 0.03, "Vzz_axis": "towards a neighbouring C", "isotope": "2H", "quadrupole_coupling_size_MHz": 0.195, "highest_NQR_line_MHz": 0.147}, "H3": {"Vzz_1e21_V_per_m2": 2.88, "asymmetry": 0.05, "Vzz_axis": "towards a neighbouring C", "isotope": "2H", "quadrupole_coupling_size_MHz": 0.199, "highest_NQR_line_MHz": 0.152}, "H4": {"Vzz_1e21_V_per_m2": 2.82, "asymmetry": 0.02, "Vzz_axis": "towards a neighbouring C", "isotope": "2H", "quadrupole_coupling_size_MHz": 0.195, "highest_NQR_line_MHz": 0.148}, "H5": {"Vzz_1e21_V_per_m2": 2.84, "asymmetry": 0.02, "Vzz_axis": "towards a neighbouring C", "isotope": "2H", "quadrupole_coupling_size_MHz": 0.196, "highest_NQR_line_MHz": 0.148}, "H6": {"Vzz_1e21_V_per_m2": 2.85, "asymmetry": 0.03, "Vzz_axis": "towards a neighbouring C", "isotope": "2H", "quadrupole_coupling_size_MHz": 0.197, "highest_NQR_line_MHz": 0.149}, "H7": {"Vzz_1e21_V_per_m2": 2.89, "asymmetry": 0.02, "Vzz_axis": "towards a neighbouring C", "isotope": "2H", "quadrupole_coupling_size_MHz": 0.2, "highest_NQR_line_MHz": 0.151}}}, "ground_state": {"method": "r²SCAN+rVV10", "program": "dft", "energy_above_hull_meV_per_atom": 114, "magnetic_order": "none"}, "notes_on_the_results": {"notes": ["The remaining notes are on the crystal's structure and ground state.", "Its volume ends 8% smaller than in the measured structure from which it began. The calculation leaves out thermal and zero-point expansion."]}, "run_times": {"this_property": ["r²SCAN+rVV10 single point with electric field gradients (40 atoms, 96 k-points): 14 s on 16 vCPUs (AMD EPYC)."]}}